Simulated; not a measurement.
{"formula": "RaHfS3", "space_group": "Pm-3m", "property": "refractive index and optical absorption", "method": {"name": "r²SCAN+rVV10 by independent particles, moved to HSE06's gap, without excitons, local fields, phonons or spin–orbit coupling", "program": "dft", "known_error": "In our tests on 54 crystals with direct gaps over 1.2 eV, it missed the refractive index measured below the gap by 3% on average, while Abbe numbers were about a quarter too high, and absorption near the edge was often only half the measured."}, "notes": ["The onsets share the error of HSE06's gap. In our tests on 150 semiconductors to which it gave 1 to 4 eV, HSE06 missed the measured gap by 0.3 eV on average, and was up to about 1 eV too narrow in ionic ones.", "The remaining notes are on the crystal's structure and ground state.", "Nearly all the compounds of Ra from which the hull is built are copies of like elements' compounds, so a missing competing phase is likelier than usual.", "With spin–orbit coupling a gap in r²SCAN+rVV10 is usually too narrow, so it needn't be nearer the real one than the gap without."], "caution": "Some of these results are doubtful; see the notes after them.", "values": {"refractive_index_at_long_wavelengths": 2.73, "electronic_permittivity": 7.48, "refractive_index_at_589_nm": 3.26, "abbe_number": null, "onset_of_direct_absorption_at_1_per_μm_eV": 1.89, "onset_above_band_gap_eV": 0.36, "onset_of_direct_absorption_at_10_per_μm_eV": 2.35, "direct_absorption_at_589_nm_per_μm": 5.1, "efficiency_of_an_ideal_solar_cell_0.5_μm_thick_by_direct_absorption_percent": 19.2}, "structure": {"cell": {"a": 5.003}, "sites": [["Ra", "1a", 0, 0, 0], ["Hf", "1b", 0.5, 0.5, 0.5], ["S", "3c", 0, 0.5, 0.5]], "relaxed_in": "r²SCAN+rVV10", "starting_structure": "a calculated one, made by putting other elements into a structure from the Materials Project or the Crystallography Open Database, with its cell estimated from like compounds, by learned potentials and a fit to DFT's volumes"}, "ground_state": {"method": "r²SCAN+rVV10", "program": "dft", "energy_above_hull_meV_per_atom": 0, "magnetic_order": "none"}, "notes_on_the_results": {"notes": ["Every transition is moved up by 0.48 eV, which makes the least direct gap 1.87 eV, as in HSE06. The band gap in HSE06 is 1.53 eV, and without phonons nothing is absorbed between the two.", "The transition across r²SCAN+rVV10's least direct gap, at Γ, is allowed: its Kane energy 2|p|²/m is 1.71 eV, as a mean over polarisations. Several states lie at each end, and the Kane energy is summed over those at one end.", "Up to 9 eV, the mean ε₂, smoothed by 0.1 eV, has peaks of 9.0 at 4.6 eV and 7.8 at 7.5 eV.", "Light of 589 nm lies above the direct gap, so the index there is the real part of a complex one, which we haven't tested and which can change fast with the wavelength. The index rises by 0.1585 from 656 to 486 nm, for an Abbe number of 14.3, which doesn't count, since the crystal absorbs at or near those wavelengths.", "Sunlight (AM1.5G) offers 27.9 mA/cm² above the band gap of 1.53 eV, of which a film 500 nm thick on a mirror, with no reflection at its front, absorbs 17.1 by direct transitions. With only the radiative loss of a perfect absorber with that gap, a film's efficiency would be 19.2%. With so indirect a gap a real film also absorbs with a phonon's help, as silicon does, and could be far more efficient.", "Spin–orbit coupling, which is left out, narrows the least direct gap by 0.20 eV, and may move the onsets by as much. The absorption at 589 nm could then be much stronger.", "The remaining notes are on the crystal's structure and ground state.", "The crystal's relaxation began in space group Amm2 with 5 atoms in the primitive cell, and ended within 0.03 Å of the higher symmetry of space group Pm-3m.", "At its size, the gap in r²SCAN+rVV10 is typically 20 to 40% too narrow, by our tests, and can be under half the real one."]}, "run_times": {"this_property": ["HSE06 single point (5 atoms, 128 k-points): 21 s on 16 vCPUs (AMD EPYC).", "r²SCAN+rVV10 single point with independent-particle optics, 2 runs (5 atoms, 128 k-points): 15 s (1 k-point for the optics, 19 empty bands) and 57 s (34 empty bands, k·p interpolation between the k-points) on 4 vCPUs (Intel Xeon).", "Together these used 10 vCPU-minutes."]}}